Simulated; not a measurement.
{"formula": "SrFe2Al3", "space_group": "Cmcm", "property": "orbital make-up of the electronic states", "method": {"name": "r²SCAN, with Löwdin's projections of the states", "program": "our DFT code", "known_error": "In our tests on 61 crystals, our DFT code and VASP agreed within 0.05 eV on a centre and 1 point on a share nine times in ten, but another choice of orbitals often changes a share by 10 to 60% of itself, and typically moves a centre by 0.1 eV, or by 0.3 for an early metal's d and 0.7 for a metal's p."}, "notes": ["Our DFT code projects the states on free atoms' orbitals, made orthogonal by Löwdin's method, and our own script averages over energy, so counts and shares are approximate.", "A shell's centre is the mean energy of the middle 80% of its filled states, over all its element's atoms, and its marks are the means around their 10% and 90% points. Its count includes its share of the bonds, so a formally empty shell has one too.", "Energies are from the Fermi level, and states are counted down to −12 eV, or −17 for Al 3p. A shell may have gaps between its marks, so its centre is a mean and needn't be a level. Weight in a distant band can pull a mark far out, and the centre too.", "Densities of states are of both spins, and are converged to about 5%, except beside narrow peaks and in dips. Those at the Fermi level are averaged over about 0.1 eV, so beside a steep edge they take in its tail.", "The rest of the states lies in shells that aren't named, such as most elements' outer s, or in no orbital, as between the atoms. Most metals' empty p shells aren't projected on, so their neighbours' counts and shares take in part of that weight.", "The empty d shell of Sr is projected on for the shares, and not for the counts.", "The d shell of Sr is wide enough to take in part of the neighbours' states, so its weight at the Fermi level can be too high.", "The remaining notes are on the crystal's structure and ground state.", "r²SCAN puts the magnetic metals Cr, Fe and Co too low in energy beside many of their compounds, so one that has been made can seem unstable, most of all where that element is among its competing phases.", "r²SCAN can give a metal moments that are too large, or that the real one lacks, and can choose the wrong order."], "structure": {"cell": {"a": 10.476, "b": 8.371, "c": 5.1}, "sites": [["Sr", "4c", 0, 0.1613, 0.25], ["Fe", "8e", 0.2946, 0, 0], ["Al", "4c", 0, 0.5556, 0.25], ["Al", "8g", 0.2046, 0.7658, 0.25]], "relaxed_in": "r²SCAN", "starting_structure": "a guess, made by putting other elements into a known structure and scaling its cell"}, "values": {"filled_shells": {"Fe 3d": {"electrons_per_atom": 6.8, "centre_eV": -2.54, "lower_mark_eV": -4.1, "upper_mark_eV": -0.8}, "Al 3p": {"electrons_per_atom": 2.6, "centre_eV": -2.86, "lower_mark_eV": -6.4, "upper_mark_eV": -0.8}}, "states_at_the_fermi_level_per_eV_per_atom": 0.59, "mean_states_per_eV_per_atom_in_ranges_from_the_fermi_level": {"−1.5 to 0 eV": 0.72, "−0.3 to 0 eV": 0.34, "0 to 0.3 eV": 0.61, "0 to 1.5 eV": 0.56}, "shares_at_the_fermi_level_percent": {"Fe 3d": 60, "Al 3p": 19, "Sr 4d": 12, "the rest": 9}, "states_at_the_fermi_level_per_eV_per_atom_of_its_element": {"Sr 4d": 0.44, "Fe 3d": 1.07, "Al 3p": 0.22}}, "ground_state": {"method": "r²SCAN", "program": "our DFT code", "energy_above_hull_meV_per_atom": 53, "magnetic_order": "antiferromagnetic"}, "notes_on_the_results": {"notes": ["Within 1.5 eV of the Fermi level the density of states, per eV and atom and averaged over about 0.1 eV, is highest (1.02) at −1.20 eV. Within 1.5 eV of the Fermi level it is lowest (0.29) at +0.90 eV."]}, "run_times": {"this_property": ["Our DFT code, r²SCAN single point with density of states, 2 runs (12 atoms, 252 k-points, 1,300-point k-mesh for the density of states, spin-polarised): 1.7 to 1.9 min each on 16 vCPUs (AMD EPYC).", "Of these, the runs added for the analysis of the shells (methods run: r²SCAN) used 27 vCPU-minutes.", "Of these, the runs added for the analysis of the Fermi level (methods run: r²SCAN) used 31 vCPU-minutes.", "A calculation may also rest on runs that weren't added for it."]}}